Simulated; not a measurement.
{"title": "Ru dissolved in β-W", "series": ["Guests in β-W, between the sites", "Guests in β-W, on the host's site", "Ru in elemental metals, between the sites", "Ru in elemental metals, on the host's site"], "method": "Plane-wave PAW DFT in our DFT code, in a neutral periodic cell of the ideal crystal, of fixed size, at 0 K, with no zero-point energy or spin–orbit coupling. The learned potential PET-OMat-S 1.0 proposed starting structures, and gives none of the values. r²SCAN relaxed them with quicker settings: a 2×2×2 k-mesh, a smearing of 0.2 eV, coarser grids, larger cores for a host's late metals, and plane waves that fade out around 390 eV. r²SCAN's energies are single points at those structures, on a 5×5×5 mesh (interpolated from a coarser one) with that cutoff at 450 eV and a search for lower electronic and magnetic states, and are extrapolated from a smearing of 0.1 eV to none. PBEsol, RPBE and optB86b-vdW gave single points on the coarse mesh, with spin only where r²SCAN has moments and with those structures stretched to each one's own lattice, and take r²SCAN's correction for the mesh.", "definitions": "A solution energy is that of putting one guest atom in the crystal, and is positive where that costs energy. The guest comes from hexagonal close-packed Ru. A removed host atom joins the host. A relaxation volume is by how much the defect would swell a free crystal, from the cell's pressure. The strain energy is roughly what that swelling would take off the solution energy, and hasn't been taken off. A route's highest saddle includes the making of any vacancy, and so is its activation energy in equilibrium, along its easiest direction. Routes and sites that aren't listed aren't compared, and may be lower.", "known_errors": "These solution energies haven't been checked against measurements. Fast diffusers' activation energies in Ti and Zr were on average 24% off the measured ones. That misses our mark for the values. In metals, solutes' activation energies by vacancies were on average 6% off the measured ones, and their differences 74%. That misses our mark for the differences. In tests, a final mesh 1.6 times as dense moved 9 solution energies by 0.03 eV on average (0.9% of their size, and 0.06 eV at most). Cells of twice the size moved 15 solution energies by 0.05 eV on average (1.4% of their size, and 0.19 eV at most). VASP in our DFT code's place moved 9 solution energies by 0.01 eV on average (0.3% of their size, and 0.03 eV at most).", "host": {"name": "β-W", "structure": "A15 (the β phase)", "space_group": "Pm-3n (223)", "r²SCAN lattice constants, Å": [5.054, 5.054, 5.054], "r²SCAN bulk modulus, GPa": 314, "supercell": "128 sites, at least 14.29 Å from their images"}, "sites": {"on the W site": {"solution energy, eV": {"r²SCAN": -0.02, "PBEsol": -0.04, "RPBE": -0.02, "optB86b-vdW": -0.01}, "agreement": "r²SCAN, PBEsol, RPBE and optB86b-vdW put it from -0.04 to -0.01 eV.", "in r²SCAN": {"guest's nearest atoms' distances, Å": {"W": [2.81, 2.81, 2.81, 2.81, 2.81, 2.81, 2.81, 2.81, 2.81, 2.81, 2.81, 2.81]}, "guest's Bader charge, e": -1.0, "guest's Bader volume, Å³": 17.1, "guest's moment, μB": 0.0, "relaxation volume, Å³": -2.8, "those distances in the perfect crystal, Å": {"W": [2.83, 2.83, 2.83, 2.83, 2.83, 2.83, 2.83, 2.83, 2.83, 2.83, 2.83, 2.83]}, "guest's distance from the site, Å": 0.0, "largest move of a host atom, Å": 0.02, "strain energy of the fixed cell, eV": 0.0, "atoms around the guest (x y z from it, Å)": "W -1.26 0.00 -2.51; W -1.26 0.00 2.51; W 1.26 0.00 2.51; W 1.26 0.00 -2.51; W 0.00 -2.51 -1.26; W 0.00 -2.51 1.26; W -2.51 -1.26 0.00; W 0.00 2.51 -1.26; W 0.00 2.51 1.26; W 2.51 -1.26 0.00; W -2.51 1.26 0.00; W 2.51 1.26 0.00", "each Wyckoff site's energy over the lowest, with the quicker settings, eV": [["2a", 0.0], ["6c", 0.67]]}}, "added, as an interstitial": {"solution energy, eV": {"r²SCAN": 6.9, "PBEsol": 6.79, "RPBE": 6.45, "optB86b-vdW": 6.58}, "agreement": "r²SCAN, PBEsol, RPBE and optB86b-vdW put it from 6.45 to 6.90 eV, a spread of 7% of r²SCAN's value.", "in r²SCAN": {"form": "The guest lies off the sites, 1.78 Å from the nearest.", "guest's nearest atoms' distances, Å": {"W": [2.32, 2.32, 2.32, 2.36, 2.36]}, "guest's Bader charge, e": -1.07, "guest's Bader volume, Å³": 15.4, "guest's moment, μB": 0.0, "relaxation volume, Å³": 21.4, "atoms around the guest (x y z from it, Å)": "W 1.64 -0.01 1.64; W -0.01 1.64 -1.64; W -1.64 -1.64 0.00; W 1.36 -1.37 -1.36; W -1.37 1.36 1.36; W 2.52 1.26 -1.30; W 1.26 2.52 1.30; W 1.29 -2.53 1.26; W -2.53 1.29 -1.26; W -1.27 -1.30 -2.52; W -1.30 -1.27 2.52", "strain energy of the fixed cell, eV": 0.22}}}, "compared": {"lowest of these sites": {"r²SCAN": "W site", "PBEsol": "W site", "RPBE": "W site", "optB86b-vdW": "W site"}, "each route's highest saddle over the guest on its lowest site, eV": {"as an interstitial": {"r²SCAN": 7.57, "PBEsol": 7.4, "RPBE": 7.08, "optB86b-vdW": 7.18}, "by vacancies": {"r²SCAN": 6.78, "PBEsol": 6.63, "RPBE": 6.28, "optB86b-vdW": 6.4}}, "lowest of these routes": {"r²SCAN": "by vacancies", "PBEsol": "by vacancies", "RPBE": "by vacancies", "optB86b-vdW": "by vacancies"}}, "run_times": ["r²SCAN relaxation of the perfect supercell, in our DFT code (128 atoms): 149 s on 16 vCPUs (AMD EPYC).", "r²SCAN single points at the full cutoff, on the fine mesh with a search for lower electronic states, and on the coarse mesh, in our DFT code, 5 runs (128 to 129 atoms): 1,072 to 2,087 s each on 16 vCPUs (AMD EPYC).", "single points in PBEsol, RPBE, optB86b-vdW, in our DFT code, 3 runs (128 to 129 atoms): 197 to 926 s each on 8 vCPUs (AMD EPYC).", "relaxations of a reference crystal or molecule in each functional, in our DFT code, 6 runs (1 to 8 atoms): 5 to 18 s each on 8 vCPUs (AMD EPYC).", "a search for single sites' forms with the learned potential PET-OMat-S 1.0, which only proposes structures (128 atoms): 142 s on 4 vCPUs (AMD EPYC).", "r²SCAN relaxations of one site, in our DFT code (128 atoms): 966 s on 8 vCPUs (AMD EPYC).", "a search for forms and paths with the learned potential PET-OMat-S 1.0, which only proposes structures (129 atoms): 455 s on 8 vCPUs (Intel Xeon).", "a stretch of the search for the lowest path, which is many r²SCAN relaxations and elastic bands, in our DFT code, 4 runs (129 atoms): 3 to 3,246 s each on 16 vCPUs (AMD EPYC)."]}